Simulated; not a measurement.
{"formula": "Sr2Mn(OH)6", "space_group": "P2_1/c", "property": "orbital make-up of the electronic states", "method": {"name": "r²SCAN+U (U = 1.7 eV on Mn), with Löwdin's projections of the states", "program": "our DFT code", "known_error": "In our tests on eleven compounds of Cr to Ni, VASP's U, which acts on other orbitals than our DFT code's, gave the d states 1 to 9 points more of the valence edge, in one made the lowest empty state another band's, and moved the d states' centre up by up to 0.4 eV and the anion's p down by up to 0.6 in the five where those were compared, while another choice of orbitals often changes a share by 10 to 60% of itself."}, "notes": ["Our DFT code projects the states on free atoms' orbitals, made orthogonal by Löwdin's method, and our own script averages over energy, so counts and shares are approximate.", "A shell's centre is the mean energy of the middle 80% of its filled states, over all its element's atoms, and its marks are the means around their 10% and 90% points. Its count includes its share of the bonds, so a formally empty shell has one too.", "What a shell has below the lowest energy that is counted, as in the 2s bands of N, O and F, is left out, so its count can be short.", "Energies are from the valence-band top, and states are counted down to −12 eV. A shell may have gaps between its marks, so its centre is a mean and needn't be a level. Weight in a distant band can pull a mark far out, and the centre too.", "The U lowers the filled states of the shell that it acts on and raises the empty ones, so these figures depend on its size.", "The shares of the highest filled and the lowest empty state are means over any states that are degenerate with them. Those within 0.3 eV can differ, since a flatter band nearby can outweigh that state.", "The empty d shell of Sr is projected on for the shares, and not for the counts.", "The d shell of Sr is wide enough to take in part of the neighbours' states, so its weight in the filled states can be too high.", "The remaining notes are on the crystal's structure and ground state.", "In our tests on oxides of divalent Mn or Ni, the gap in r²SCAN with a U was mostly too narrow, by up to 1.8 eV.", "r²SCAN+U can choose the wrong magnetic order, or give one to a crystal that really has none."], "caution": "Some of these results are doubtful; see the notes after them.", "values": {"filled_shells": {"Mn 3d": {"electrons_per_atom": 5.2, "centre_eV": -2.57, "lower_mark_eV": -4.7, "upper_mark_eV": -0.3}, "O 2p": {"electrons_per_atom": 5.2, "centre_eV": -4.13, "lower_mark_eV": -7.1, "upper_mark_eV": -2.4}, "H 1s": {"electrons_per_atom": 0.3, "centre_eV": -6.93, "lower_mark_eV": -7.5, "upper_mark_eV": -5.8}}, "shares_within_0.3_eV_of_the_valence_band_top_percent": {"Mn 3d": 54, "O 2p": 40, "Sr 4d": 1, "H 1s": 1, "the rest": 4}, "shares_within_0.3_eV_of_the_conduction_band_bottom_percent": {"H 1s": 16, "O 2p": 6, "Mn 3d": 1, "Sr 4d": 1, "the rest": 77}, "shares_of_the_highest_filled_state_percent": {"Mn 3d": 53, "O 2p": 42, "Sr 4d": 1, "the rest": 4}, "shares_of_the_lowest_empty_state_percent": {"H 1s": 15, "O 2p": 4, "Mn 3d": 1, "the rest": 80}}, "structure": {"cell": {"a": 5.802, "b": 6.238, "c": 9.996, "beta": 125}, "sites": [["Sr", "4e", 0.2799, 0.0744, 0.747], ["Mn", "2a", 0, 0, 0], ["O", "4e", 0.1428, 0.0354, 0.2546], ["O", "4e", 0.229, 0.711, 0.0532], ["O", "4e", 0.3812, 0.2081, 0.0577], ["H", "4e", 0.2947, 0.5673, 0.8146], ["H", "4e", 0.309, 0.6996, 0.9914], ["H", "4e", 0.287, 0.1856, 0.4713]], "relaxed_in": "r²SCAN+U (U = 1.7 eV on Mn)", "starting_structure": "a measured one from the Crystallography Open Database"}, "ground_state": {"method": "r²SCAN+U", "program": "our DFT code", "energy_above_hull_meV_per_atom": 0, "magnetic_order": "antiferromagnetic"}, "notes_on_the_results": {"notes": ["The rest of the states lies in shells that aren't named, such as most elements' outer s, or in no orbital, as between the atoms. At the conduction-band bottom it is so large that the named shells are a poor description. Most metals' empty p shells aren't projected on, so their neighbours' counts and shares take in part of that weight."]}, "run_times": {"this_property": ["Our DFT code, r²SCAN+U single point with density of states, 2 runs (30 atoms, 60 k-points, 630-point k-mesh for the density of states, spin-polarised): 1.7 to 2.0 min each on 16 vCPUs (AMD EPYC).", "Of these, the runs added for the analysis of the shells (methods run: r²SCAN+U) used 32 vCPU-minutes.", "Of these, the runs added for the analysis of the band edges (methods run: r²SCAN+U) used 27 vCPU-minutes.", "A calculation may also rest on runs that weren't added for it."]}}